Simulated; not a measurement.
{"formula": "Ba3Ir(CN)3", "space_group": "P6_3/m", "property": "point defect", "of": {"defect": "O on N's site"}, "method": {"name": "HSE06 supercell at one k-point, with the atoms held where r²SCAN left them after a search in PBEsol, and corrected for its size", "program": "VASP 6.6.1, with our DFT code for the band gap and the permittivities, and pydefect 0.10.1 for the correction", "known_error": "Twenty donors' levels were 0.13 eV from measured ones on average, but the eight deeper than 0.1 eV were 0.3 off and the worst 1.2."}, "notes": ["Charges from +1 to −1 were calculated, in a supercell of 60 atoms whose images lie 10.9 Å apart. There, at one mean-value k-point, away from Γ, VASP relaxed ten defect structures with PBEsol, and then, with r²SCAN, the best at each charge that the defect held. A relaxation stops, often at its first step in the second functional, once it is predicted to gain under 4 meV more in the first or 8 meV in the second, and that gain is counted. One that runs out of steps may have up to 50 meV left. The size correction (after Kumagai and Oba) uses a static permittivity of 11.6 to 14.3 by axis.", "Only the nearest neighbours are listed, so longer bonds may be left out."], "caution": "Some of these results are doubtful; see the notes after them.", "values": {"host_band_gap_eV": 1.14, "stable_charges": null, "transition_levels": [{"charges": "+1/-1", "above_valence_band_eV": null, "below_conduction_band_eV": null}]}, "structure": {"cell": {"a": 9.267, "c": 5.793}, "sites": [["Ba", "6h", 0.3757, 0.0715, 0.25], ["Ir", "2c", "1/3", "2/3", 0.25], ["C", "6h", 0.1477, 0.6994, 0.25], ["N", "6h", 0.0303, 0.7262, 0.25]], "relaxed_in": "r²SCAN", "starting_structure": "a calculated one from the Materials Project"}, "ground_state": {"method": "r²SCAN", "program": "our DFT code", "energy_above_hull_meV_per_atom": 0, "magnetic_order": "none"}, "notes_on_the_results": {"notes": ["VASP then ran HSE06 on two of the defect's structures and on the perfect cell, with the atoms held. Those are the states that were stable in r²SCAN or might become so, and the hybrid hasn't tested any other charge. The valence-band top is the perfect cell's highest level, moved by r²SCAN's step from its k-point to the true top, and the gap of 1.1 eV is HSE06's by our DFT code. These values leave out spin–orbit coupling, which hardly changes the ground state's gap.", "As the Fermi level rises through the gap, the defect's charge seems to go from +1 to −1. (+1/−1) isn't settled: at a charge of 0, the search for a trapped electron found only one that has at most a quarter of its orbital on any one atom, and whose depth this method can't give. Such a carrier can still be a small polaron that one atom shares with its neighbours. By r²SCAN or r²SCAN+rVV10, with the self-interaction taken out, most that we examined had over two thirds of their orbital on seven atoms. Whatever that state's energy, the charges +1 and −1 cross 0.96 eV above the valence-band top and 0.18 eV below the conduction-band bottom, so the donor level is at least that deep. The charge of −1 may not be stable at all, since the state at a charge of 0 may lie lower.", "Counting from the valence-band top, the study from r²SCAN's energies, in the same gap, has (+1/−1) unsettled at 0.86 eV.", "At a charge of +1, it has 1 C at 1.26 Å, where N had 1 C at 1.23 Å. At a charge of −1, it has 1 C at 1.37 Å, where N had 1 C at 1.23 Å, and lies 0.5 Å off the site.", "The remaining notes are on the crystal's structure and ground state.", "At its size, the gap in r²SCAN is typically 20 to 40% too narrow, by our tests, and can be under half the real one."]}, "run_times": {"this_property": ["Our DFT code, r²SCAN single point (20 atoms, 36 k-points): 18 s on 4 vCPUs (AMD EPYC).", "Our DFT code, HSE06 single point with band energies (20 atoms, 45 k-points, bands at 2 k-points): 2.6 min on 16 vCPUs (AMD EPYC).", "Our DFT code, HSE06 single point (20 atoms, 45 k-points): 1.8 min on 16 vCPUs (AMD EPYC).", "Our DFT code, r²SCAN single point with band energies (20 atoms, 80 k-points, bands at 4 k-points): 19 s on 4 vCPUs (AMD EPYC).", "Our DFT code, r²SCAN DFPT Γ-point phonons, permittivity and Born charges with their ground state (20 atoms, 96 k-points, further k-points of its own for the field's response): 99 s on 16 vCPUs (AMD EPYC).", "pydefect, finite-size charge corrections, 21 runs: 2 to 5 s each on 4 vCPUs (AMD EPYC), summing to 59 s.", "Its runs, timed or not, include those on the perfect crystal, and the semilocal search for the defect's structures."]}}